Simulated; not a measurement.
{"formula": "C8H23AgN2O5", "space_group": "P-1", "property": "spin–orbit splittings at the band edges", "method": {"name": "r²SCAN with spin–orbit coupling", "program": "dft", "known_error": "In our tests on 11 semiconductors with no atom heavier than tellurium, r²SCAN's split-off energies were typically 5% under the measured ones (in Carrier and Wei, arXiv:cond-mat/0403409), while its gaps are usually too narrow, and its spin splittings have had only one test against measurement (Sakano et al., arXiv:1205.3005)."}, "notes": ["The bands, and so the gap, were made self-consistent with spin–orbit coupling, with no atom moved.", "The crystal has an inversion, which with time reversal keeps every level twofold, so no band's spins are split.", "Coordinates of k are in the reciprocal axes of the conventional cell.", "The remaining notes are on the crystal's structure and ground state.", "r²SCAN+rVV10 puts Cu's and Ag's filled d levels too high, so such a compound's gap is typically 0.6 to 1.1 eV too narrow, and can close."], "structure": {"cell": {"a": 5.906, "b": 9.642, "c": 11.966, "alpha": 105.85, "beta": 97.89, "gamma": 99.66}, "sites": [["Ag", "2i", 0.0554, 0.1899, 0.2537], ["C", "2i", 0.1077, 0.9322, 0.401], ["C", "2i", 0.1362, 0.0365, 0.6216], ["C", "2i", 0.1634, 0.9077, 0.5213], ["C", "2i", 0.2716, 0.5298, 0.4651], ["C", "2i", 0.3913, 0.6657, 0.1126], ["C", "2i", 0.4214, 0.4834, 0.3737], ["C", "2i", 0.4184, 0.6102, 0.5879], ["C", "2i", 0.4522, 0.3057, 0.972], ["O", "2i", 0.1038, 0.853, 0.9725], ["O", "2i", 0.1129, 0.4471, 0.7886], ["O", "2i", 0.234, 0.2863, 0.9401], ["O", "2i", 0.3898, 0.0625, 0.1604], ["O", "2i", 0.4509, 0.7004, 0.9282], ["N", "2i", 0.1756, 1.0025, 0.7346], ["N", "2i", 0.2661, 0.4, 0.2592], ["H", "2i", 0.0274, 0.2019, 0.0035], ["H", "2i", 0.0435, 0.8084, 0.5234], ["H", "2i", 0.1221, 0.8356, 0.3309], ["H", "2i", 0.1385, 0.3819, 0.8368], ["H", "2i", 0.1616, 0.0907, 0.8016], ["H", "2i", 0.1552, 0.4291, 0.4668], ["H", "2i", 0.1554, 0.4632, 0.2361], ["H", "2i", 0.2251, 0.5386, 0.8327], ["H", "2i", 0.1585, 0.5973, 0.436], ["H", "2i", 0.2092, 0.7856, 0.9523], ["H", "2i", 0.2338, 0.027, 0.3958], ["H", "2i", 0.2655, 0.1357, 0.6263], ["H", "2i", 0.2344, 0.5811, 0.0662], ["H", "2i", 0.3405, 0.888, 0.5371], ["H", "2i", 0.2795, 0.9896, 0.0919], ["H", "2i", 0.3415, 0.9864, 0.7557], ["H", "2i", 0.3054, 0.6402, 0.6521], ["H", "2i", 0.3617, 0.3752, 0.1943], ["H", "2i", 0.3337, 0.7676, 0.1508], ["H", "2i", 0.4449, 0.1437, 0.1304], ["H", "2i", 0.4703, 0.286, 0.4117], ["H", "2i", 0.484, 0.6348, 0.184], ["H", "2i", 0.4682, 0.4172, 0.6347]], "relaxed_in": "r²SCAN+rVV10", "starting_structure": "a measured one from the Crystallography Open Database"}, "values": {"r²SCAN_gap_without_the_coupling_eV": 3.88, "r²SCAN_gap_with_the_coupling_eV": 3.86, "valence_top_at": "zone-boundary point k = (−0.5, 0.5, 0.5)", "conduction_bottom_at": "zone-boundary point k = (0, 0, 0.5)", "valence_spin_splitting_meV": 0, "valence_spin_splitting_coefficient_α_eV_Å": 0, "conduction_spin_splitting_meV": 0, "conduction_spin_splitting_coefficient_α_eV_Å": 0}, "ground_state": {"method": "r²SCAN+rVV10", "program": "dft", "energy_above_hull_meV_per_atom": 72, "magnetic_order": "none"}, "notes_on_the_results": {"notes": ["Without the coupling, neither edge is a threefold level that lies clear of the other bands, so no split-off energy is given.", "The remaining notes are on the crystal's structure and ground state.", "Its volume ends 8% smaller than in the measured structure from which it began. The calculation leaves out thermal and zero-point expansion."]}, "run_times": {"this_property": ["r²SCAN single point, 2 runs (78 atoms): 11 s (16 k-points) and 29 s (72 k-points) on 16 vCPUs (AMD EPYC).", "r²SCAN single point with band energies, 2 runs (78 atoms, 16 k-points): 25 s (bands at 45 k-points) and 36 s (bands at 87 k-points) on 16 vCPUs (AMD EPYC).", "r²SCAN+SOC single point with band energies (78 atoms, 16 k-points, with a search for the band edges over many further k-points): 28 s on 16 vCPUs (AMD EPYC).", "Together these used 34 vCPU-minutes."]}}